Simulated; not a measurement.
{"formula": "ZrCrAs", "space_group": "P-62m", "property": "optical response and colour of a metal", "method": {"name": "r²SCAN", "program": "dft", "known_error": "In our tests on 21 metals, its reflectance near 633 nm missed the measured one by 4 percentage points in the median, but by 19 to 28 in copper, TiN and AuAl₂, and in an earlier test by 38 in VN."}, "notes": ["The spectrum is that of independent particles, without local fields or spin–orbit coupling. The free electrons' damping isn't calculated, but taken as 0.1 eV. The transitions between bands are smeared by 0.1 eV, and their lifetimes, which would smooth peaks and dips, are left out.", "A reflectance is a flat surface's at normal incidence, and the colour is that of its mirror reflection in daylight. They and ε are means over polarisations. The film is free-standing and has that mean ε, and the sunlight is AM1.5G. The sphere is far smaller than the wavelength, and a value for a range is a mean over photon energy. The dip is the lowest clear local minimum from 390 to 750 nm, and its place is only rough.", "These are the figures of the magnetic order that is given, and can change much with that order. The plasma energy and colour can be far off if the moments are false.", "The lowest plasmon is taken as the first energy at which ε₁ rises through zero with an ε₂ under 2, or under 5 if that zero is sharp. The strongest peak of energy loss can lie far higher. Over 8 eV ε₁ often grazes zero, so the plasmon can be many eV wide, and another zero could have counted. Its energy hasn't been tested against measurement.", "The remaining notes are on the crystal's structure and ground state.", "r²SCAN puts the magnetic metals Cr, Fe and Co too low in energy beside many of their compounds, so one that has been made can seem unstable, most of all where that element is among its competing phases.", "r²SCAN can give a metal moments that are too large, or that the real one lacks, and can choose the wrong order.", "r²SCAN's large moments on Cr made several metals' volumes over 5% too large in our tests."], "values": {"unscreened_plasma_energy_of_free_electrons_eV": 1.88, "least_unscreened_plasma_energy_over_polarisations_eV": 1.42, "polarisation_of_plasmon_and_onset": "along c", "lowest_plasmon_eV": 19.22, "interband_onset_eV": null, "reflectance_percent": {"450 nm": 51, "550 nm": 53, "633 nm": 51, "650 nm": 50}, "permittivity_at_633_nm": {"ε1": 9.3, "ε2": 22}, "dip_in_reflectance": {"wavelength_nm": 700, "reflectance_percent": 50}, "interband_ε2": {"0.5 eV": 39, "0.75 eV": 43, "1 eV": 29, "1.25 eV": 23, "1.5 eV": 22, "2 eV": 22, "3 eV": 13, "5 eV": 9.5}, "colour_CIELAB": {"L*": 78, "a*": -3, "b*": 1, "C*": 3}, "sunlight_absorbed_by_an_opaque_piece_percent": 47, "daylight_through_a_10_nm_film_percent": 19, "width_of_hyperbolic_range_eV": 0.0, "absorption_of_a_small_sphere_in_water_um2_per_um3": {"400 to 700 nm": 13, "700 to 1350 nm": 4.7}, "mean_interband_ε2_from_800_to_2500_nm": 30}, "structure": {"cell": {"a": 6.783, "c": 3.795}, "sites": [["Zr", "3f", 0.4124, 0, 0], ["Cr", "3g", 0.7536, 0, 0.5], ["As", "1a", 0, 0, 0], ["As", "2d", "1/3", "2/3", 0.5]], "relaxed_in": "r²SCAN", "starting_structure": "a guess, made by putting other elements into a known structure and scaling its cell"}, "ground_state": {"method": "r²SCAN", "program": "dft", "energy_above_hull_meV_per_atom": 141, "magnetic_order": "ferromagnetic"}, "notes_on_the_results": {"notes": ["The free electrons' plasma energy is 1.88 eV (1.4 across c and 2.6 along c). The plasmon is given for light polarised along c, where the crystal conducts best. That polarisation's ε₁ first rises through zero at 0.29 eV, but with an ε₂ of 84 that is too damped to count as a plasmon. The lowest zero that is sharp, or has little loss, is the plasmon at 19.22 eV.", "For light polarised along c, the ε₂ of the transitions between bands is already over 1 at 0.3 eV, the lowest energy that is looked at, so no onset is given. A clear window, in which it stays under 1 just above the plasmon, is looked for only where the plasmon lies under 5 eV.", "At 633 nm, depending on the polarisation, it reflects 52% across c and 48% along c, a contrast of 4 points.", "The absorption of a small sphere of it in water has no strong, clear peak between 0.5 and 5 eV, but rises to 43 μm² per μm³ by 5 eV. The sphere's plasmon needs ε₁ near −3.5 and a small ε₂.", "From 2.44 eV to 3.38 eV, ε₁ is negative for one polarisation and positive for another, and that is the widest of several such stretches. But to count as hyperbolic it has to be larger in size than ε₂ in both, and no such range is 0.05 eV wide. Within that stretch it comes nearest at 3.12 eV, where ε is −2.0 + 13i across c and 3.5 + 11i along c."]}, "run_times": {"this_property": ["r²SCAN single point with independent-particle optics (9 atoms, 832 k-points, 142 bands, k·p interpolation between the k-points, spin-polarised): 3.5 min on 4 vCPUs (AMD EPYC)."]}}